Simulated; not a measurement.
{"formula": "BaPoTeO6", "space_group": "P312", "property": "refractive index and optical absorption", "method": {"name": "r²SCAN by independent particles, moved to HSE06's gap, without excitons, local fields, phonons or spin–orbit coupling", "program": "dft", "known_error": "In our tests on 54 crystals with direct gaps over 1.2 eV, it missed the refractive index measured below the gap by 3% on average, while Abbe numbers were about a quarter too high, and absorption near the edge was often only half the measured."}, "notes": ["If p, d or f levels of Po and Te form a band edge, spin–orbit coupling mixes them, which can brighten a weak or forbidden transition, though not one that parity forbids.", "The onsets share the error of HSE06's gap. We have no test against measurement on compounds of Po or At, and in our tests on 56 of Tl, Pb or Bi, HSE06 without spin–orbit coupling missed the measured gap by 0.5 eV on average, and was usually too wide.", "The remaining notes are on the crystal's structure and ground state.", "Nearly all the compounds of Po from which the hull is built are copies of like elements' compounds, so a missing competing phase is likelier than usual.", "Without spin–orbit coupling, the gap in r²SCAN of a compound of Pb, Bi or Po can be far wider than the real one, as it is in PbTe and Bi₂Te₃.", "With spin–orbit coupling a gap in r²SCAN is usually too narrow, so it needn't be nearer the real one than the gap without."], "caution": "Some of these results are doubtful; see the notes after them.", "values": {"refractive_index_at_long_wavelengths": 1.98, "electronic_permittivity": 3.93, "refractive_index_at_589_nm": 2.04, "refractive_index_at_589_nm_by_polarisation": {"across c": 2.09, "along c": 1.94}, "birefringence_at_long_wavelengths": 0.132, "birefringence_at_589_nm": 0.143, "abbe_number": 24, "onset_of_direct_absorption_at_1_per_μm_eV": 4.42, "onset_above_band_gap_eV": 0.41, "onset_of_direct_absorption_at_10_per_μm_eV": 4.52, "direct_absorption_at_589_nm_per_μm": 0, "efficiency_of_an_ideal_solar_cell_0.5_μm_thick_by_direct_absorption_percent": 0.0}, "structure": {"cell": {"a": 5.652, "c": 5.603}, "sites": [["Ba", "1a", 0, 0, 0], ["Po", "1d", "1/3", "2/3", 0.5], ["Te", "1f", "2/3", "1/3", 0.5], ["O", "6l", 0.3984, 0.0406, 0.6987]], "relaxed_in": "r²SCAN", "starting_structure": "a guess, made by putting other elements into another crystal's structure, with its cell estimated from like compounds, by learned potentials and a fit to DFT's volumes"}, "ground_state": {"method": "r²SCAN", "program": "dft", "energy_above_hull_meV_per_atom": 26, "magnetic_order": "none"}, "notes_on_the_results": {"notes": ["Every transition is moved up by 0.76 eV, which makes the least direct gap 4.42 eV, as in HSE06. The band gap in HSE06 is 4.01 eV, and without phonons nothing is absorbed between the two.", "The transition across r²SCAN's least direct gap, at A, is weak: its Kane energy 2|p|²/m is 0.71 eV, as a mean over polarisations (0.00 across c and 2.1 along c). The first transition at that point whose mean Kane energy is 1 eV or more lies 0.86 eV higher. But absorption is strong just above that gap, so the transition across the least direct gap doesn't describe the edge.", "The polarisations' onsets lie close together: their spread, from where one reaches 1 per μm to where all do, is 0.08 eV.", "Up to 11 eV, the mean ε₂, smoothed by 0.1 eV, has 5 peaks, of which the lowest in energy and the most prominent are 3.8 at 4.9 eV, 5.1 at 5.9 eV, 5.7 at 6.5 eV and 4.3 at 10.1 eV.", "Spin–orbit coupling, which is left out, narrows the least direct gap by 0.98 eV, and may move the onsets by as much."]}, "run_times": {"this_property": ["HSE06 single point with band energies (9 atoms, 4×4×4 k-mesh, bands at 2 k-points): 18 s on 16 vCPUs (AMD EPYC).", "r²SCAN single point with independent-particle optics, 2 runs (9 atoms, 5×5×5 k-mesh): 20 s (1 k-point for the optics, 23 empty bands) and 8.5 min (37 empty bands, k·p interpolation between the k-points) on 4 vCPUs (Intel Xeon).", "Together these used 40 vCPU-minutes."]}}